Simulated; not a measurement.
{"formula": "Ni(ClO4)2", "space_group": "R-3", "property": "lattice thermal conductivity", "of": {"temperature_K": 300}, "method": {"name": "the phonons' Boltzmann equation with three-phonon, four-phonon and isotope scattering but none by spins, and wave-like tunnelling between branches, on forces from r²SCAN+rVV10", "program": "The DFT code, and phono3py 4.13, with our own scripts for the force constants, the four-phonon rates and the isotopes' scattering", "known_error": "In our test of r²SCAN+rVV10 near 300 K on 14 crystals of layers or chains, and none of molecules, it was typically a factor of 1.4 from the measured value, and mostly too high. None of those was a metal or a magnet, or held hydrogen. Our first tests had four-phonon rates from the quartic constants alone. With this record's method, on r²SCAN's or r²SCAN+rVV10's forces from the DFT code, 68 crystals' conductivities near 300 K lay a median of 12% above their measured values, and missed them by a factor of 1.3 on average. Most of those have no molecular ion."}, "notes": ["The crystal is taken as perfectly ordered, and any mixing of its elements on one kind of site, as in a solid solution, would usually lower the conductivity, and greatly if their masses differ widely.", "The conductivity is a mean over directions, for the perfect lattice as it is at 0 K, whether or not that survives to this temperature.", "The force constants were fitted to the forces in 128 randomly displaced supercells, with Born charges found by perturbation theory with PBEsol+U, on the crystal as relaxed in that, with a U of 6.2 eV on Ni.", "Across weak bonds the value is the least sure: in three layered crystals, other random supercells moved it by 11 to 24%, and the ratio of the best direction to the worst by up to 37%.", "The forces are those of the ferromagnetic state that was calculated, at 0 K. Heat that the spins carry is left out, and so is their scattering of phonons. That scattering would lower the lattice's part, above all where the spins are disordered. In our test at 300 K, MnF₂, MnO and MnTe, and NiO and Fe₂O₃ with a U, came out at 0.7 to 1.4 times their measured conductivities, but Cr₂O₃ at 3.4 times.", "The strongest bonds set the cubic forces' share, which says little of a loosely held atom.", "The carriers' medians are weighted by the heat that each mode carries, and that of the free path needn't be the product of the other two. These medians follow whichever modes still carry the heat, so more scattering can raise them.", "The carriers' speed along a direction is only its part that way, and the figures that name no direction are of the mean.", "Branches are counted from the lowest at each wavevector.", "The phonons' mesh has 729 wavevectors, and a listed mode's share of the heat is that of all its equivalent wavevectors together. The modes nearest Γ also stand for the longer waves that the mesh misses, so their shares, and those of the lowest frequencies, depend on the mesh.", "Tunnelling between branches is in the conductivity, and is left out of the shares of the heat and of the medians.", "An element's sites are numbered in the order in which the structure lists them.", "The heat capacity and the diffusivity too are the vibrations' alone.", "Wavevectors q are in the reciprocal axes of the conventional cell.", "The remaining notes are on the crystal's structure and ground state.", "Without a U, the gap in r²SCAN+rVV10 of a compound with moments on an open d shell can be several times too narrow.", "r²SCAN+rVV10 can choose the wrong magnetic order, or give one to a crystal that really has none."], "caution": "The crystal's structure or ground state is in some doubt; see the notes after the results.", "structure": {"cell": {"a": 4.725, "c": 20.99}, "sites": [["Ni", "3a", 0, 0, 0], ["Cl", "6c", 0, 0, 0.2512], ["O", "6c", 0, 0, 0.1842], ["O", "18f", 0.0132, 0.2968, 0.7243]], "relaxed_in": "r²SCAN+rVV10", "starting_structure": "a calculated one from the Materials Project"}, "values": {"conductivity_W_per_m_K": 3.0, "conductivity_by_axis_W_per_m_K": {"a": 3.8, "b": 3.8, "c": 1.4}, "isotopically_pure_conductivity_W_per_m_K": 3.0, "conductivity_in_100_nm_grains_W_per_m_K": 2.5, "conductivity_by_axis_within_one_100_nm_grain_W_per_m_K": {"a": 3.1, "b": 3.1, "c": 1.2}, "frequency_below_which_heat_is_carried_in_100_nm_grains_cm-1": {"50%": 72, "90%": 180}, "percent_of_heat_by_the_lowest_three_branches_in_100_nm_grains": 76, "lattice_thermal_diffusivity_mm2_per_s": 1.4, "isochoric_heat_capacity_MJ_per_m3_K": 2.16, "heat_carriers": {"median_free_path_nm": 12, "median_speed_km_per_s": 2.7, "median_lifetime_ps": 4.2, "percent_of_heat_capacity_that_carries_half_the_heat": 1.8}, "heat_carriers_along_the_best_direction": {"median_speed_km_per_s": 2.2, "median_lifetime_ps": 4.2, "percent_of_heat_capacity_that_carries_half_the_heat": 1.1}, "heat_carriers_along_the_worst_direction": {"median_speed_km_per_s": 1.3, "median_lifetime_ps": 4.0, "percent_of_heat_capacity_that_carries_half_the_heat": 1.1}, "frequency_below_which_heat_is_carried_cm-1": {"50%": 63, "90%": 168}, "percent_of_heat_by_frequency_cm-1": {"0 to 50": 39, "50 to 75": 22, "75 to 100": 15, "100 to 125": 8, "125 to 150": 4, "150 to 175": 3, "175 to 200": 2, "200 to 225": 2, "225 to 250": 1, "over 250": 4}, "percent_of_heat_by_branch": {"1": 21, "2": 29, "3": 30, "4": 3, "5": 2, "6": 1, "7 to 33": 13}, "modes_that_carry_the_most_heat": [{"branch": 3, "at": "q = (1/9, 0, 0)", "equivalent_wavevectors": 6, "frequency_cm-1": 44, "speed_km_per_s": 4.7, "lifetime_ps": 15, "percent_of_heat": 6.4}, {"branch": 2, "at": "q = (1/9, 0, 0)", "equivalent_wavevectors": 6, "frequency_cm-1": 28, "speed_km_per_s": 3.0, "lifetime_ps": 24, "percent_of_heat": 4.2}, {"branch": 2, "at": "q = (1/9, 0, 1/3)", "equivalent_wavevectors": 6, "frequency_cm-1": 31, "speed_km_per_s": 2.9, "lifetime_ps": 25, "percent_of_heat": 3.4}, {"branch": 3, "at": "q = (0, 1/9, 1/3)", "equivalent_wavevectors": 6, "frequency_cm-1": 48, "speed_km_per_s": 4.5, "lifetime_ps": 11, "percent_of_heat": 3.4}, {"branch": 3, "at": "q = (1/9, 0, 1/3)", "equivalent_wavevectors": 6, "frequency_cm-1": 49, "speed_km_per_s": 4.5, "lifetime_ps": 7.3, "percent_of_heat": 2.4}, {"branch": 1, "at": "q = (1/9, 0, 0)", "equivalent_wavevectors": 6, "frequency_cm-1": 25, "speed_km_per_s": 2.8, "lifetime_ps": 14, "percent_of_heat": 2.2}, {"branch": 1, "at": "q = (1/9, 0, 1/3)", "equivalent_wavevectors": 6, "frequency_cm-1": 25, "speed_km_per_s": 2.5, "lifetime_ps": 18, "percent_of_heat": 1.8}, {"branch": 2, "at": "q = (0, 1/9, 1/3)", "equivalent_wavevectors": 6, "frequency_cm-1": 32, "speed_km_per_s": 3.0, "lifetime_ps": 11, "percent_of_heat": 1.6}], "heat_capacity_weighted_anharmonic_linewidth_percent_of_frequency": 2.4, "cubic_forces_at_classical_thermal_displacements_percent_of_harmonic": 13, "four_phonon_percent_of_heat_carrying_phonons_scattering": 8, "tunnelling_percent_of_conductivity": 7}, "ground_state": {"method": "r²SCAN+rVV10", "program": "dft", "energy_above_hull_meV_per_atom": 164, "magnetic_order": "ferromagnetic", "kind_of_order_is_decided_in_this_method": false}, "notes_on_the_results": {"notes": ["The isotopes' scattering is by Tamura's formula, with each atom's density of modes from our own sum over 30,303 wavevectors, in place of phono3py's widths.", "The four-phonon rates are our own sum of the golden rule. Beside the quartic constants, their amplitude has the cubic ones in second order, which cancel much of the quartic term where stiff bonds swing.", "Resonances, which the three-phonon rates already count, are subtracted from the four-phonon ones, and a rate that then falls below zero is set to zero.", "The conductivity along c may not be converged, since the mesh of phonons has no more wavevectors along c than the coarser one that checks it.", "The conductivity would be 9% higher without four-phonon scattering, and 2% lower in the relaxation-time approximation.", "Our own correction for the longest sound waves, which phono3py's mesh samples poorly, gives 12% of the conductivity.", "The grains' walls are taken to scatter every phonon. The conductivity in grains includes 0.21 W/(m K) of tunnelling, which was calculated again with the walls' scattering added to the modes' widths. The values by axis within one grain include tunnelling.", "Tunnelling isn't calculated again for the mean values without four-phonon scattering and with one isotope of each element, but is held at 0.21 W/(m K).", "By the fitted force constants, the lowest optical mode at Γ is 107 cm⁻¹, with 92% of its kinetic energy on O (58% on O2 and 35% on O1); and the lowest mode of the waves that double the cell, at q = (0, 0, 3/2), is 45 cm⁻¹, moving the atoms mostly perpendicular to c, with 51% of its kinetic energy on O (49% on O2), 25% on Ni and 24% on Cl. A mode can be low because its atoms are heavy, so these shares needn't show which atom is held most loosely.", "A separate calculation of its harmonic spectrum, by frozen waves, found no imaginary mode at its own wavevectors.", "The remaining notes are on the crystal's structure and ground state.", "The magnetic order is undecided, since the lowest states are too close to rank with confidence."]}, "run_times": {"this_property": ["Drawing of randomly displaced supercells: 1 s on 4 vCPUs (AMD EPYC).", "r²SCAN+rVV10 single point, 124 runs (spin-polarised): from 7 s (55 atoms, 4 k-points) to 17 s (55 atoms, 2×2×2 k-mesh) on 16 vCPUs, summing to 23 min.", "r²SCAN+rVV10 single point, 8 runs (33 atoms, 6 k-points, spin-polarised): 16 to 18 s each on 4 vCPUs (AMD EPYC), summing to 2.3 min.", "PBEsol+U single point (11 atoms, 81 k-points, spin-polarised): 6 s on 4 vCPUs (AMD EPYC).", "PBEsol+U relaxation, 2 runs (11 atoms, spin-polarised): 8 s (64 k-points, 2 steps) and 23 s (81 k-points, 13 steps) on 4 vCPUs (AMD EPYC).", "PBEsol+U relaxation (11 atoms, 256 k-points, spin-polarised, 2 steps): 7 s on 16 vCPUs (AMD EPYC).", "PBEsol+U single point with band energies, 2 runs (11 atoms, 256 k-points, spin-polarised): 10 s (bands at 70 k-points) and 11 s (bands at 60 k-points) on 16 vCPUs (AMD EPYC).", "PBEsol+U DFPT permittivity and Born charges with their ground state (11 atoms, 64 k-points, further k-points of its own for the field's response, spin-polarised): 16 s on 16 vCPUs (AMD EPYC).", "phono3py and our own script, phonon Boltzmann transport with three-phonon scattering and randomly sampled four-phonon processes, after a fit of force constants to given forces (11 atoms, 729 three-phonon q-points): 12 min on 16 vCPUs (AMD EPYC).", "Together these used 9.9 vCPU-hours."]}}